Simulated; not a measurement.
{"formula": "BeAlSiO4(OH)", "space_group": "P2_1/c", "property": "refractive index and optical absorption", "method": {"name": "r²SCAN by independent particles, moved to HSE06's gap, without excitons, local fields, phonons or spin–orbit coupling", "program": "dft", "known_error": "In our tests on 54 crystals with direct gaps over 1.2 eV, it missed the refractive index measured below the gap by 3% on average, while Abbe numbers were about a quarter too high, and absorption near the edge was often only half the measured."}, "notes": ["The onsets share the error of HSE06's gap. In our tests on 19 crystals other than halides to which it gave over 6 eV, HSE06 missed the measured gap, mostly an edge of absorption, by 0.65 eV on average, and was usually too narrow.", "The remaining notes are on the crystal's structure and ground state.", "The gap in r²SCAN is typically 20 to 30% too narrow, by our tests."], "values": {"refractive_index_at_long_wavelengths": 1.62, "electronic_permittivity": 2.63, "refractive_index_at_589_nm": 1.63, "refractive_index_at_589_nm_by_polarisation": {"at 35° from a": 1.62, "along b": 1.63, "at 46° from c": 1.64}, "birefringence_at_long_wavelengths": 0.022, "birefringence_at_589_nm": 0.022, "abbe_number": 95, "onset_of_direct_absorption_at_1_per_μm_eV": 8.07, "onset_above_band_gap_eV": 0.54, "onset_of_direct_absorption_at_10_per_μm_eV": 8.83, "direct_absorption_at_589_nm_per_μm": 0, "efficiency_of_an_ideal_solar_cell_0.5_μm_thick_by_direct_absorption_percent": 0.0}, "measured": ["The measured refractive index is 1.656, for light polarised along b (assessed by Fleischer et al., U.S. Geological Survey Bulletin 1627, 1984). In this crystal's measurements, a, b and c should be those of about 4.63, 14.32 and 4.78 Å. They haven't been renamed to suit the calculated cell, which may name its axes otherwise, as may the papers.", "An index that is measured with visible or near-infrared light lies above its long-wavelength limit, and the more so the nearer the light is to the gap.", "Measured: refractive index 1.655 (euclase, single crystal, at 589 nm, single value).", "Measured: refractive index 1.66 (euclase, at 589 nm, single value).", "Measured: refractive index 1.66 (euclase, at 589 nm).", "Measured: refractive index 1.665 (euclase, at 589 nm, mean of highest and lowest indices).", "Measured: size of the birefringence 0.019 (euclase, single crystal, at 589 nm).", "Measured: size of the birefringence 0.02 (euclase, at 589 nm)."], "structure": {"cell": {"a": 4.632, "b": 14.328, "c": 4.778, "beta": 100.26}, "sites": [["Be", "4e", 0.043, 0.1989, 0.3262], ["Al", "4e", 0.4574, 0.555, 0.2486], ["H", "4e", 0.512, 0.2043, 0.4783], ["Si", "4e", 0.0362, 0.6004, 0.6771], ["O", "4e", 0.0261, 0.7002, 0.8434], ["O", "4e", 0.1517, 0.6229, 0.3789], ["O", "4e", 0.2631, 0.5324, 0.8815], ["O", "4e", 0.2891, 0.0532, 0.8991], ["O", "4e", 0.3789, 0.168, 0.3418]], "relaxed_in": "r²SCAN", "starting_structure": "a measured one from the Crystallography Open Database"}, "ground_state": {"method": "r²SCAN", "program": "dft", "energy_above_hull_meV_per_atom": 0, "magnetic_order": "none"}, "notes_on_the_results": {"notes": ["Every transition is moved up by 1.18 eV, which makes the least direct gap 7.67 eV, as in HSE06. The band gap in HSE06 is 7.52 eV, and without phonons nothing is absorbed between the two.", "The transition across r²SCAN's least direct gap, at Γ, is forbidden or nearly so: its Kane energy 2|p|²/m is under 0.01 eV. The first transition at that point whose mean Kane energy is 1 eV or more lies 0.38 eV higher.", "Direct absorption that is under 1 per μm, but can still matter in a thick piece, begins at the least direct gap of 7.67 eV.", "Some polarisation reaches 1 per μm at 7.90 eV, and at 8.58 eV all of them do, a spread of 0.68 eV. The first polarisation lies at 31° from a and the last at 49° from a, 80° apart."]}, "run_times": {"this_property": ["HSE06 single point with band energies (36 atoms, 16 k-points, bands at 5 k-points): 31 s on 16 vCPUs (AMD EPYC).", "r²SCAN single point with independent-particle optics, 2 runs (36 atoms, 50 k-points): 14 s (1 k-point for the optics, 60 empty bands) and 3.6 min (86 empty bands) on 16 vCPUs (AMD EPYC).", "Together these used 70 vCPU-minutes."]}}